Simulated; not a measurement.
{"formula": "K3CeBi3S8", "space_group": "R-3m", "property": "relaxed structure and formation energy", "method": {"name": "r²SCAN+rVV10", "program": "dft", "known_error": "On compounds with a large volume per atom in our tests, it missed measured formation enthalpies by 0.06 eV per atom and volumes by 1.7% on average. Its competing phases and elements may have used any of our builds. Put on one zero, their energies agreed within 0.13 meV per atom in nine of ten, but about one magnetic run in fifty ended in another state."}, "notes": ["A learned potential took the relaxation's first steps, and DFT finished it. No distortion of lower symmetry was looked for, except any that an order of spins or orbitals brings, so the crystal may be unstable against one.", "The values with spin–orbit coupling rest on a further run, with no atom moved. All the others leave it out. In our tests on four compounds of Pb, formation energies lay 0.12 eV per atom below measured enthalpies on average without the coupling, and 0.03 below with it.", "The hull is built from a list of measured and predicted phases of these elements, in the same method. Most of those were relaxed by a learned potential and then loosely by DFT, which in a few left the potential's cell as it was.", "Without spin–orbit coupling, which lowers free atoms of Tl, Pb, Bi and Po, the cohesive energy is too high.", "A label such as S1 counts that element's sites, in the structure's order.", "The formation energy is relative to bcc K, fcc Ce, rhombohedral Bi and orthorhombic S₈.", "Our list of phases has no other structure of this formula, so none was compared.", "r²SCAN leaves the 4f electron of trivalent Ce at the Fermi level, which can make an insulator a metal. A partly filled 4f shell has several states in r²SCAN, and a calculation can end in one that is up to 0.1 eV per atom above the lowest."], "caution": "Some of these results are doubtful; see the notes after them.", "structure": {"cell": {"a": 8.154, "c": 22.242}, "sites": [["K", "9d", 0.5, 0, 0.5], ["Ce", "3a", 0, 0, 0], ["Bi", "9e", 0.5, 0, 0], ["S", "6c", 0, 0, 0.2622], ["S", "18h", 0.1618, 0.8382, 0.0679]], "relaxed_in": "r²SCAN+rVV10", "before_relaxation": {"source": "a calculated one from the Alexandria database", "space_group": "R-3m", "cell": {"a": 8.239, "c": 22.656}, "sites": [["K", "9d", 0.5, 0, 0.5], ["Ce", "3a", 0, 0, 0], ["Bi", "9e", 0.5, 0, 0], ["S", "6c", 0, 0, 0.2632], ["S", "18h", 0.1612, 0.8388, 0.0666]]}}, "values": {"formation_energy_eV_per_atom": -1.154, "energy_above_hull_meV_per_atom": 25, "cohesive_energy_eV_per_atom": 3.78, "band_gap_eV": 1.23, "gap_is_direct": false, "least_direct_gap_eV": 1.25, "density_g_per_cm3": 4.44, "volume_Å3_per_atom": 28.46, "magnetic_order": "none", "formation_energy_with_spin_orbit_eV_per_atom": -1.083, "band_gap_with_spin_orbit_eV": 1.14, "least_direct_gap_with_spin_orbit_eV": 1.16, "dimensions_of_bonding": 3, "is_polar": false, "nearest_neighbours_Å": {"Ce–S": 2.74, "Bi–S": 2.83, "K–S": 3.17}, "neighbours": {"K": "6 S (2 at 3.17 and 4 at 3.19 Å) [KS₆ octahedron, angles 77 to 103°]", "Ce": "6 S at 2.74 Å [CeS₆ octahedron]", "Bi": "6 S (4 at 2.83 and 2 at 2.84 Å) [BiS₆ octahedron, angles 84 to 96°]", "S1": "3 Bi at 2.84 Å and 3 K at 3.17 Å", "S2": "1 Ce at 2.74 Å, 2 Bi at 2.83 Å and 2 K at 3.19 Å"}, "lowest_mixture_of_other_formulas": [{"formula": "KBiS2", "space_group": "R-3m", "share_of_atoms": 0.745, "formation_energy_eV_per_atom": -0.952, "structure_is_from": "the Materials Project"}, {"formula": "Ce3S5", "space_group": "Pnma", "share_of_atoms": 0.123, "formation_energy_eV_per_atom": -2.321, "structure_is_by_analogy": true}, {"formula": "KCe2S6", "space_group": "Immm", "share_of_atoms": 0.092, "formation_energy_eV_per_atom": -1.72, "structure_is_by_analogy": true}, {"formula": "K2Bi8S13", "space_group": "C2/m", "share_of_atoms": 0.039, "formation_energy_eV_per_atom": -0.629, "structure_is_by_analogy": true}], "energy_above_that_mixture_meV_per_atom": 25}, "notes_on_the_results": {"notes": ["Through its 6 S, Ce shares edges with 6 Bi. Through its 6 S, Bi shares edges with 2 Ce and 4 Bi. That count leaves out K.", "No moments survive from a start with parallel spins.", "The band gap is indirect, from the zone-boundary point k = (0.5, 0, 0.5) to Γ. The least direct gap lies at the zone-boundary point k = (0.5, 0, 0.5). Here k is in the reciprocal axes of the conventional cell.", "Spin–orbit coupling narrows the gap in r²SCAN+rVV10 little, if at all. In our tests on such compounds of Pb, Bi or Po, that gap was typically 20 to 30% narrower than HSE06's, which may itself be too wide.", "Its Ce comes out tetravalent, with no moment, which is doubtful in a compound without N, O, F or Cl: in our tests Ce was trivalent in all 30 such compounds that had a gap and a measured structure, though most of their formulas ask for that. So the real crystal, if it exists, may have moments on Ce, and then a narrower gap or none, whatever the method's usual error."]}, "run_times": {"relaxation_and_ground_state": ["The learned potential PET-MAD, first guess at the structure, which DFT may not use (15 atoms): 11 s on 4 vCPUs (AMD EPYC).", "r²SCAN+rVV10 single point, 3 runs (15 atoms): from 10 s (98 k-points) to 34 s (25 k-points, spin-polarised) on 4 vCPUs, summing to 56 s.", "r²SCAN+rVV10 relaxation (15 atoms, 25 k-points, 5 steps): 5 s on 16 vCPUs (AMD EPYC).", "r²SCAN+rVV10 single point with band energies, 2 runs (15 atoms, 25 k-points, bands at 36 k-points): 6 to 13 s each on 16 vCPUs.", "r²SCAN+rVV10+SOC single point with band energies (15 atoms, 16 k-points, bands at 10 k-points): 9 s on 16 vCPUs (AMD EPYC).", "Together these used 13 vCPU-minutes."]}}